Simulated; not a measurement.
{"formula": "Ti7MoN8", "space_group": "Fm-3m", "property": "Bader charges", "method": {"name": "r²SCAN, with Bader's analysis of the density", "program": "our DFT code", "known_error": "In our tests on over 100 crystals, our DFT code's and VASP's mean charges of an element differed by 0.01 e in the median, and by about 0.3 e at most, in perchlorates, where our DFT code's match a calculation with all the electrons."}, "notes": ["Sites are numbered by element in the order of the structure's list, and are given only where an element's atoms differ by 0.05 e or more.", "A Bader charge is not an oxidation state: in a salt it's usually smaller, and in an alloy it also counts how the atoms share the space.", "Our own script averages the atoms' charges, and gives any maximum of the density on a bond between two like atoms of a non-metal or metalloid to those atoms.", "Electrons between the atoms, as in an electride, count as an atom's unless the density has a maximum there."], "structure": {"cell": {"a": 8.484}, "sites": [["Ti", "4a", 0, 0, 0], ["Ti", "24d", 0, 0.25, 0.25], ["Mo", "4b", 0.5, 0.5, 0.5], ["N", "8c", 0.25, 0.25, 0.25], ["N", "24e", 0.2448, 0, 0]], "relaxed_in": "r²SCAN", "starting_structure": "an ordered model of a disordered alloy, made by putting other elements into a structure from the Materials Project or the Crystallography Open Database and relaxing it with the learned potential PET-OMat"}, "values": {"mean_charges_e": {"Ti": 1.85, "Mo": 1.48, "N": -1.8}, "charges_of_unlike_sites_e": {"Ti1": 1.92, "Ti2": 1.83}, "mean_basin_volumes_Å3": {"Ti": 7.6, "Mo": 11.5, "N": 11.0}}, "ground_state": {"method": "r²SCAN", "program": "our DFT code", "energy_above_hull_meV_per_atom": 29, "magnetic_order": "none"}, "run_times": {"this_property": ["Our DFT code, r²SCAN single point with Bader charges (16 atoms, 11×11×11 k-mesh): 25 s on 4 vCPUs (AMD EPYC)."]}}